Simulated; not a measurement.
{"formula": "CuSCN", "space_group": "P6_3mc", "property": "electronic permittivity and Born charges", "method": {"name": "HSE06 perturbation theory, with the ions held, on the structure from r²SCAN", "program": "dft", "known_error": "In our tests of HSE06 on 19 crystals without moments, the electronic permittivity was typically 2% from the measured one, and at worst 35% too low."}, "notes": ["Those differ slightly, which adds to the error of any difference between the runs, and can by itself fail a check.", "The indices and the reflectance, at normal incidence, hold well below the gap and above the vibrations, and the polarisability is by Clausius and Mossotti's relation. A single permittivity is a mean over directions, and the single index and the reflectance follow from the mean electronic permittivity. The principal indices are listed lowest first, and the birefringence is their spread.", "Tensors have x along a and y in the plane of a and b, and a Born tensor is that of the atom at its site's listed position, with a row for each direction of the field.", "The structure's stability wasn't tested in HSE06.", "The remaining notes are on the crystal's structure and ground state.", "r²SCAN puts Cu's and Ag's filled d levels too high, so such a compound's gap is typically 0.6 to 1.1 eV too narrow, and can close."], "caution": "Some of these results are doubtful; see the notes after them.", "structure": {"cell": {"a": 3.789, "c": 10.915}, "sites": [["Cu", "2b", "1/3", "2/3", 0], ["C", "2b", "1/3", "2/3", 0.2793], ["N", "2b", "1/3", "2/3", 0.1726], ["S", "2b", "1/3", "2/3", 0.4315]], "relaxed_in": "r²SCAN", "starting_structure": "a calculated one from the Materials Project"}, "values": {"electronic_permittivity": 4.03, "refractive_index": 2.01, "principal_refractive_indices": [1.838, 1.838, 2.307], "birefringence": 0.469, "reflectance_below_the_gap": 0.112, "electronic_polarisability_Å3_per_formula_unit": 8.13, "electronic_permittivity_tensor": [[3.38, 0, 0], [0, 3.38, 0], [0, 0, 5.32]], "born_charges_e": [{"site": "Cu", "mean": 0.66, "tensor": [[0.74, 0, 0], [0, 0.74, 0], [0, 0, 0.49]]}, {"site": "C", "mean": 0.48, "tensor": [[-0.19, 0, 0], [0, -0.19, 0], [0, 0, 1.84]]}, {"site": "N", "mean": -0.65, "tensor": [[-0.32, 0, 0], [0, -0.32, 0], [0, 0, -1.3]]}, {"site": "S", "mean": -0.49, "tensor": [[-0.22, 0, 0], [0, -0.22, 0], [0, 0, -1.03]]}]}, "ground_state": {"method": "r²SCAN", "program": "dft", "energy_above_hull_meV_per_atom": 286, "magnetic_order": "none"}, "notes_on_the_results": {"notes": ["The field's k-mesh was a little too coarse. So HSE06's response is corrected by two thirds of the change that r²SCAN shows from that mesh to a converged one, since HSE06's electronic permittivity changed by about that share in our tests. Uncorrected, the mean electronic permittivity is 3.99."]}, "run_times": {"this_property": ["HSE06 single point (8 atoms, 50 k-points): 13 s on 16 vCPUs (AMD EPYC).", "HSE06 DFPT permittivity and Born charges with their ground state (8 atoms, 50 k-points): 3.4 min on 16 vCPUs (AMD EPYC).", "r²SCAN DFPT permittivity and Born charges with their ground state (8 atoms, 50 k-points): 40 s on 4 vCPUs (AMD EPYC).", "r²SCAN DFPT permittivity and Born charges with their ground state (8 atoms, 147 k-points, further k-points of its own for the field's response): 54 s on 4 vCPUs (Intel Xeon Platinum 8488C).", "Together these used 63 vCPU-minutes."]}}